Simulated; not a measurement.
{"formula": "AgZnPO4", "space_group": "P2_1", "property": "point defect", "of": {"defect": "Mn on Zn's site", "site": ["Zn", "2a", 0.0555, 0.6927, 0.6689]}, "method": {"name": "r²SCAN supercell at one k-point, searched from several starting structures in PBEsol, corrected for its size, and set against HSE06's band edges", "program": "VASP 6.6.1, with our DFT code for the band edges and the permittivity, and pydefect 0.10.1 for the correction", "known_error": "Twenty-nine levels of Ti to Cu, nearly all in tetrahedral semiconductors, were 0.2 eV from measured ones on average, but both in gaps of over 3.5 eV were 0.8 too high; formation energies were 0.5 eV off for Schottky and Frenkel pairs, nearly all in halides, and a like calculation of neutral oxygen vacancies was 0.8 eV off."}, "notes": ["The remaining notes are on the crystal's structure and ground state.", "r²SCAN puts Cu's and Ag's filled d levels too high, so such a compound's gap is typically 0.8 to 1.5 eV too narrow, and can close."], "caution": "Some of these results are doubtful; see the notes after them.", "values": {"host_band_gap_eV": 3.89, "stable_charges": [1, 0], "further_charges_may_be_stable": true, "transition_levels": [{"charges": "+1/0", "above_valence_band_eV": 1.16, "below_conduction_band_eV": 2.74}], "formation_energy_with_fermi_level_at_valence_band_top_eV": {"+1": -0.38, "0": 0.78}, "formation_energy_with_fermi_level_in_mid_gap_eV": 0.78, "growth_for_these_energies": {"chemical_potentials_from_elements_at_0_K_eV": {"Mn": -3.95, "Zn": -2.66}, "in_equilibrium_with": ["elemental Ag", "solid Ag₃PO₄ (structure by analogy)", "solid Zn₃(PO₄)₂ from the Materials Project", "solid Zn₂P₂O₇ from the Materials Project", "solid MnO₂ from the Materials Project"]}, "unpaired_electrons": {"+1": 4, "0": 5}, "capture_of_a_carrier": {"charge_before": 1, "captures": "electron", "zero_phonon_line_eV": 2.74, "relaxation_energy_eV": 1.2, "mean_phonon_energy_meV": 78, "huang_rhys_factor": null, "classical_barrier_to_nonradiative_capture_eV": 0.49, "emission_peak_if_radiative_eV": 1.54, "emission_width_at_300_K_eV": 0.76}}, "structure": {"cell": {"a": 5.009, "b": 8.322, "c": 8.889, "beta": 90.42}, "sites": [["Ag", "2a", 0.0392, 0, -0.0018], ["Ag", "2a", 0.459, 0.0055, 0.5073], ["Zn", "2a", 0.0555, 0.6927, 0.6689], ["Zn", "2a", 0.4785, 0.6879, 0.171], ["P", "2a", 0.0211, 0.3098, 0.6652], ["P", "2a", 0.4368, 0.2979, 0.1655], ["O", "2a", 0.1574, 0.7789, 0.474], ["O", "2a", 0.1641, 0.8195, 0.1967], ["O", "2a", 0.1734, 0.4703, 0.6519], ["O", "2a", 0.2301, 0.1745, 0.6821], ["O", "2a", 0.2565, 0.798, 0.8266], ["O", "2a", 0.3243, 0.2101, 0.3039], ["O", "2a", 0.3289, 0.4717, 0.163], ["O", "2a", 0.3403, 0.2139, 0.0199]], "relaxed_in": "r²SCAN", "starting_structure": "a calculated one from the Alexandria database"}, "ground_state": {"method": "r²SCAN", "program": "our DFT code", "energy_above_hull_meV_per_atom": 9, "magnetic_order": "none"}, "notes_on_the_results": {"notes": ["Charges from +3 to −1 were calculated, in a supercell of 56 atoms whose images lie 9.7 Å apart. There, at one mean-value k-point, away from Γ, VASP relaxed 32 defect structures with PBEsol, and then, with r²SCAN, the best at each charge that the defect held. A relaxation stops, often at its first step in the second functional, once it is predicted to gain under 4 meV more in the first or 8 meV in the second, and that gain is counted. One that runs out of steps may have up to 50 meV left. The size correction (after Kumagai and Oba) uses a static permittivity of 8.0 to 8.6 by axis. Of two sites it is on the one that is lowest at a charge of +3, by 0.04 eV in PBEsol. Its other charges were started only there, and on another site its levels may differ.", "Aligned by the mean electrostatic potential, HSE06's valence-band top lies 0.95 eV below r²SCAN's, and its conduction-band bottom 0.48 eV above r²SCAN's, whose gap is 2.46 eV with the supercell's settings. Unless it is said below, a deep level stays put while those edges move, so its depth changes by that edge's shift.", "At a charge of +1, with four unpaired electrons and 94% of the atoms' spin on one Mn, it has 4 O at 1.87 to 1.98 Å, where Zn had 4 O at 1.94 Å, and lies 0.3 Å off the site. At a charge of 0, with five unpaired electrons and 96% of the atoms' spin on one Mn, it has 4 O at 2.02 Å, where Zn had 4 O at 1.94 Å.", "By these energies the crystal can't form from O₂ at 1000 K and 1 bar (−1.10 eV for O), so the growth that needs the least of that gas is taken, whether or not it is the best.", "At a charge of +1 the defect can capture an electron from the conduction-band bottom, which frees 2.74 eV. The atoms then move, by 5.4 amu^½ Å in mass-weighted distance, and give 1.20 eV to phonons, so the emission peaks at 1.54 eV. Of that relaxation, 0.43 eV is the correction for the cell's size, mostly for the ions' polarisation beyond it. The motion and its forces are only those within the cell. By the forces that set off that motion, the phonons' mean energy is 78 meV, and so the Huang–Rhys factor is 15. That makes the band 0.72 eV wide at half its height in the cold, and 0.76 eV at 300 K. The two states' parabolas cross 0.49 eV up, which is the classical barrier to capture without light. Any error in HSE06's gap passes into these energies. Stiff modes rule the phonons' mean energy, and far softer ones the atoms' motion, so that Huang–Rhys factor can't be trusted. This isn't the light of a transition within Mn's own d or f shells, which wasn't calculated. In our tests in GaN, this method's emission peaks were 0.15 to 0.9 eV too low.", "Where Mn has a partly filled d or f shell, its levels are less sure, since r²SCAN misplaces such a shell. At a charge of +3 a state with two unpaired electrons lay lowest in PBEsol, but had some of its charge in a band. So the one that was kept, with no unpaired electrons, may be an excited state, and that charge more stable than it seems.", "These numbers aren't settled, and are only for information. With the Fermi level at the valence-band top, the formation energy came out at 0.20 eV at a charge of +2 and 7.28 eV at −1.", "With the Fermi level at the valence-band top, the formation energy is 0.98 eV at a charge of +3. By these runs that charge is never stable, and in a larger cell the defect may not keep it.", "Elemental Mn is taken as antiferromagnetic, body-centred cubic δ-Mn. That came out below α-Mn, the real form at room temperature, in the collinear magnetic orders that we calculated. With the Fermi level less than 0.38 eV above the valence-band top its energy is below zero, so it would form until it had pushed the Fermi level back.", "By this method, the last hole at a charge of +1 is bound hardly more deeply, if at all, than one that traps itself in the perfect crystal, which gains 1.08 eV with its self-interaction avoided. So it may belong or pass to the host, and that charge may not be stable. Only the nearest neighbours are listed, so longer bonds may be left out. HSE06 often makes so wide a gap too narrow, by a few tenths of an eV or, in the widest, by over 2 eV, so levels may lie further from one edge or both than is given, and one just inside the true gap may be missed. The edges' error also passes into the formation energies of charged states, and of those with a shallow or localised carrier.", "The remaining notes are on the crystal's structure and ground state.", "The crystal lies 9 meV per atom above another structure of this formula, a measured one (COD 2228075) in space group P2_1/c."]}, "run_times": {"this_property": ["Our DFT code, r²SCAN single point (28 atoms, 24 k-points): 37 s on 4 vCPUs (Intel Xeon).", "Our DFT code, HSE06 single point with band energies (28 atoms, 45 k-points, bands at 4 k-points): 10 min on 16 vCPUs (Intel Xeon).", "Our DFT code, r²SCAN single point with band energies (28 atoms, 54 k-points, bands at 4 k-points): 16 s on 16 vCPUs (Intel Xeon).", "Our DFT code, r²SCAN DFPT Γ-point phonons, permittivity and Born charges with their ground state (28 atoms, 54 k-points, further k-points of its own for the field's response): 5.4 min on 16 vCPUs (Intel Xeon).", "pydefect, finite-size charge corrections, 33 runs: 2 to 3 s each on 4 vCPUs, summing to 73 s.", "Its runs, timed or not, include those on the perfect crystal, and any on an element, but not those behind its hull of competing phases."]}}